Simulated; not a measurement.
{"formula": "Ni8PtSi4B2", "space_group": "I-42m", "property": "orbital make-up of the electronic states", "method": {"name": "r²SCAN, with Löwdin's projections of the states", "program": "our DFT code", "known_error": "In our tests on 61 crystals, our DFT code and VASP agreed within 0.05 eV on a centre and 1 point on a share nine times in ten, but another choice of orbitals often changes a share by 10 to 60% of itself, and typically moves a centre by 0.1 eV, or by 0.3 for an early metal's d and 0.7 for a metal's p."}, "notes": ["Our DFT code projects the states on free atoms' orbitals, made orthogonal by Löwdin's method, and our own script averages over energy, so counts and shares are approximate.", "A shell's centre is the mean energy of the middle 80% of its filled states, over all its element's atoms, and its marks are the means around their 10% and 90% points. Its count includes its share of the bonds, so a formally empty shell has one too.", "Energies are from the Fermi level, and states are counted down to −12 eV, or −17 for Si 3p and B 2p. A shell may have gaps between its marks, so its centre is a mean and needn't be a level. Weight in a distant band can pull a mark far out, and the centre too.", "Densities of states are of both spins, and are converged to about 5%, except beside narrow peaks and in dips. Those at the Fermi level are averaged over about 0.1 eV, so beside a steep edge they take in its tail.", "The rest of the states lies in shells that aren't named, such as most elements' outer s, or in no orbital, as between the atoms. Most metals' empty p shells aren't projected on, so their neighbours' counts and shares take in part of that weight.", "These states are calculated without spin–orbit coupling, which would split Pt 5d."], "structure": {"cell": {"a": 8.67, "c": 4.189}, "sites": [["Ni", "16j", 0.0775, 0.2988, 0.251], ["Pt", "2a", 0, 0, 0], ["Si", "8i", 0.1629, 0.1629, 0.7039], ["B", "4c", 0, 0.5, 0]], "relaxed_in": "r²SCAN", "starting_structure": "a calculated one, made by putting other elements into a structure from the Materials Project or the Crystallography Open Database and relaxing it with the learned potential PET-OMat"}, "values": {"filled_shells": {"Ni 3d": {"electrons_per_atom": 8.9, "centre_eV": -2.68, "lower_mark_eV": -5.0, "upper_mark_eV": -1.1}, "Pt 5d": {"electrons_per_atom": 9.0, "centre_eV": -4.97, "lower_mark_eV": -7.3, "upper_mark_eV": -2.4}, "Si 3p": {"electrons_per_atom": 3.0, "centre_eV": -5.1, "lower_mark_eV": -8.5, "upper_mark_eV": -1.6}, "B 2p": {"electrons_per_atom": 2.7, "centre_eV": -5.6, "lower_mark_eV": -9.7, "upper_mark_eV": -2.0}}, "states_at_the_fermi_level_per_eV_per_atom": 0.34, "mean_states_per_eV_per_atom_in_ranges_from_the_fermi_level": {"−1.5 to 0 eV": 0.68, "−0.3 to 0 eV": 0.38, "0 to 0.3 eV": 0.27, "0 to 1.5 eV": 0.29}, "shares_at_the_fermi_level_percent": {"Ni 3d": 63, "Si 3p": 19, "B 2p": 7, "Pt 5d": 4, "the rest": 9}, "states_at_the_fermi_level_per_eV_per_atom_of_its_element": {"Ni 3d": 0.39, "Pt 5d": 0.18, "Si 3p": 0.23, "B 2p": 0.17}}, "ground_state": {"method": "r²SCAN", "program": "our DFT code", "energy_above_hull_meV_per_atom": 0, "magnetic_order": "none"}, "notes_on_the_results": {"notes": ["Within 1.5 eV of the Fermi level the density of states, per eV and atom and averaged over about 0.1 eV, is highest (1.25) at −1.35 eV. Within 1.5 eV of the Fermi level it is lowest (0.18) at +0.40 eV."]}, "run_times": {"this_property": ["Our DFT code, r²SCAN single point with density of states (15 atoms, 10×10×10 k-mesh, 17×17×17 k-mesh for the density of states): 93 s on 16 vCPUs (AMD EPYC)."]}}